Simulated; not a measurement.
{"formula": "La2MgZnSe5", "space_group": "Cmc2_1", "property": "Bader charges", "method": {"name": "r²SCAN, with Bader's analysis of the density", "program": "our DFT code", "known_error": "In our tests on over 100 crystals, our DFT code's and VASP's mean charges of an element differed by 0.01 e in the median, and by about 0.3 e at most, in perchlorates, where our DFT code's match a calculation with all the electrons."}, "notes": ["Sites are numbered by element in the order of the structure's list, and are given only where an element's atoms differ by 0.05 e or more.", "A Bader charge is not an oxidation state: in a salt it's usually smaller, and in an alloy it also counts how the atoms share the space.", "Our own script averages the atoms' charges, and gives any maximum of the density on a bond between two like atoms of a non-metal or metalloid to those atoms.", "The remaining notes are on the crystal's structure and ground state.", "The gap in r²SCAN is typically 20 to 30% too narrow, by our tests."], "structure": {"cell": {"a": 4.119, "b": 17.619, "c": 12.137}, "sites": [["La", "4a", 0, 0.1149, 0], ["La", "4a", 0, 0.1319, 0.3837], ["Mg", "4a", 0, 0.2036, 0.6749], ["Zn", "4a", 0, 0.4423, 0.2339], ["Se", "4a", 0, 0.0483, 0.63], ["Se", "4a", 0, 0.2882, 0.0246], ["Se", "4a", 0, 0.3115, 0.33], ["Se", "4a", 0, 0.3544, 0.6871], ["Se", "4a", 0, 0.4969, 0.9118]], "relaxed_in": "r²SCAN", "starting_structure": "a calculated one from the Alexandria database"}, "values": {"mean_charges_e": {"La": 1.87, "Mg": 1.68, "Zn": 0.79, "Se": -1.24}, "charges_of_unlike_sites_e": {"Se1": -1.07, "Se2": -1.35, "Se3": -1.33, "Se4": -1.34, "Se5": -1.12}, "mean_basin_volumes_Å3": {"La": 21.7, "Mg": 6.2, "Zn": 13.6, "Se": 31.4}}, "ground_state": {"method": "r²SCAN", "program": "our DFT code", "energy_above_hull_meV_per_atom": 17, "magnetic_order": "none"}, "run_times": {"this_property": ["Our DFT code, r²SCAN single point with Bader charges (18 atoms, 120 k-points): 22 s on 16 vCPUs (AMD EPYC)."]}}